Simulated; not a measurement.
{"material": "amorphous Hf₀.₉Sr₀.₁O₁.₁₆N₀.₅ on GaN", "family": "amorphous insulators on GaN and silicon carbide", "design": {"channel": "GaN", "host": "Hf", "guest": "Sr", "share": 0.1, "nitrogen": 0.3}, "what": "one periodic stack of amorphous Hf₀.₉Sr₀.₁O₁.₁₆N₀.₅ and GaN(0001), with two interfaces", "formula": "Ga120Hf36Sr4H18N142O52", "method": "Quenched from the melt with the learned potential PET-MAD, and partly relaxed in r²SCAN with the channel's inner planes held. The barriers use this stack's line-up, HSE06 edges for the channel, and dielectric-dependent PBE0 edges for the vibrating glass. The channel is two mirrored halves, whose backs are capped with hydrogen and face each other across a gap.", "check_against_measurements": {"summary": "Barriers for holes were compared with 18 photoemission values from three groups, mostly of simple oxides on GaN. A change of insulator within one group's values was 0.63 eV off, against 1.03 eV for predicting no change, but among the metal oxides alone it was hardly better than predicting no change. Barriers for electrons failed the same check (1.6 eV off, no better than no change), and oxynitrides, the interface's own dipole and the other properties are unchecked.", "properties": {"barrier for holes": {"bar": "missed, with an error in a change of 0.63 eV, where 0.5 was allowed and predicting no change gives 1.03", "least_change_taken_as_resolved": "0.65 eV"}}, "failed": {"barrier for electrons": "an error in a change of 1.63 eV, against a bar of 0.50 and 1.60 for predicting no change"}}, "known_limit": "Against 12 measured cases on GaN and SiC, ten of this method's conduction edges were within about 0.8 eV, as often high as low. MgO's was about 3 eV too low, and that of an oxide of Al and Ti 1.5 eV too high. So a change in the barrier for electrons between insulators was no better than predicting none.", "caveats": ["By our own rule, a cell is partly crystallised if its cations' strongest Bragg peak is over half a perfect crystal's. Glassy ones have 0.15 to 0.4 of it, and some lie between.", "The hybrid's gaps of these glasses can miss those of real films by about 2 eV either way. Silica's is 9.9 eV against a measured 8.9 (Afanas'ev and Stesmans, 2000), and MgO's barriers on GaN are 2.3 eV for holes and 0.1 for electrons, against a measured 1.2 and 2.8 (Supardan and colleagues, 2019)."], "against_photoemission": "This very pair wasn't compared. In the check's HfO₂ on GaN, the barrier for holes is 0.31 eV above the median of 2 series of measurements (whose values span 1.3 eV). Nitrogen moves the valence edge, and this design may miss by another amount.", "quench_ps": 13.8, "partly_crystallised": false, "strongest_bragg_peak_of_the_cations": 0.374, "barriers_ev": {"electrons": 1.3, "holes": -0.232}, "r2scan_gap_at_one_k_point_ev": 1.462, "largest_force_left_ev_angstrom": 0.093, "structure_from_learned_potential": {"lattice_angstrom": [[9.567, 5.524, 0.0], [-9.567, 5.524, 0.0], [0.0, 0.0, 45.129]], "sites_fractional": [["Ga", 0.9943, 0.5019, 0.6209], ["Ga", 0.1643, 0.8404, 0.6227], ["Ga", 0.9959, 0.0022, 0.622], ["Ga", 0.1605, 0.3357, 0.6228], ["Ga", 0.3292, 0.6679, 0.6137], ["Ga", 0.3263, 0.1713, 0.6227], ["Ga", 0.496, 0.5041, 0.6218], ["Ga", 0.6619, 0.8356, 0.6217], ["Ga", 0.4931, 0.005, 0.6215], ["Ga", 0.662, 0.3359, 0.6202], ["Ga", 0.8306, 0.6717, 0.6213], ["Ga", 0.8268, 0.1682, 0.6217], ["N", 0.1621, 0.67, 0.6079], ["N", 0.3278, 0.0048, 0.6072], ["N", 0.1605, 0.1698, 0.6078], ["N", 0.3279, 0.5005, 0.6066], ["N", 0.4962, 0.8371, 0.6075], ["N", 0.4943, 0.3354, 0.6073], ["N", 0.6626, 0.6707, 0.6072], ["N", 0.8292, 0.0028, 0.6081], ["N", 0.6629, 0.1693, 0.6069], ["N", 0.8296, 0.5035, 0.607], ["N", 0.9971, 0.8369, 0.607], ["N", 0.9943, 0.3349, 0.6082], ["Ga", 0.1642, 0.6674, 0.5634], ["Ga", 0.3325, 0.0009, 0.5643], ["Ga", 0.1661, 0.1667, 0.5645], ["Ga", 0.3329, 0.498, 0.5632], ["Ga", 0.5018, 0.8357, 0.5633], ["Ga", 0.4989, 0.3329, 0.5642], ["Ga", 0.6663, 0.667, 0.5642], ["Ga", 0.8336, 0.0006, 0.5644], ["Ga", 0.6667, 0.1673, 0.5639], ["Ga", 0.8324, 0.5004, 0.5639], ["Ga", 0.9997, 0.834, 0.5642], ["Ga", 0.9995, 0.3331, 0.5645], ["N", 0.0, 0.5, 0.55], ["N", 0.1667, 0.8333, 0.55], ["N", 0.0, 0.0, 0.55], ["N", 0.1667, 0.3333, 0.55], ["N", 0.3333, 0.6667, 0.55], ["N", 0.3333, 0.1667, 0.55], ["N", 0.5, 0.5, 0.55], ["N", 0.6667, 0.8333, 0.55], ["N", 0.5, 0.0, 0.55], ["N", 0.6667, 0.3333, 0.55], ["N", 0.8333, 0.6667, 0.55], ["N", 0.8333, 0.1667, 0.55], ["Ga", 0.0, 0.5, 0.5066], ["Ga", 0.1667, 0.8333, 0.5066], ["Ga", 0.0, 0.0, 0.5066], ["Ga", 0.1667, 0.3333, 0.5066], ["Ga", 0.3333, 0.6667, 0.5066], ["Ga", 0.3333, 0.1667, 0.5066], ["Ga", 0.5, 0.5, 0.5066], ["Ga", 0.6667, 0.8333, 0.5066], ["Ga", 0.5, 0.0, 0.5066], ["Ga", 0.6667, 0.3333, 0.5066], ["Ga", 0.8333, 0.6667, 0.5066], ["Ga", 0.8333, 0.1667, 0.5066], ["N", 0.1667, 0.6667, 0.4924], ["N", 0.3333, 1.0, 0.4924], ["N", 0.1667, 0.1667, 0.4924], ["N", 0.3333, 0.5, 0.4924], ["N", 0.5, 0.8333, 0.4924], ["N", 0.5, 0.3333, 0.4924], ["N", 0.6667, 0.6667, 0.4924], ["N", 0.8333, 1.0, 0.4924], ["N", 0.6667, 0.1667, 0.4924], ["N", 0.8333, 0.5, 0.4924], ["N", 0.0, 0.8333, 0.4924], ["N", 1.0, 0.3333, 0.4924], ["Ga", 0.1667, 0.6667, 0.4491], ["Ga", 0.3333, 1.0, 0.4491], ["Ga", 0.1667, 0.1667, 0.4491], ["Ga", 0.3333, 0.5, 0.4491], ["Ga", 0.5, 0.8333, 0.4491], ["Ga", 0.5, 0.3333, 0.4491], ["Ga", 0.6667, 0.6667, 0.4491], ["Ga", 0.8333, 1.0, 0.4491], ["Ga", 0.6667, 0.1667, 0.4491], ["Ga", 0.8333, 0.5, 0.4491], ["Ga", 0.0, 0.8333, 0.4491], ["Ga", 1.0, 0.3333, 0.4491], ["N", 0.0, 0.5, 0.4349], ["N", 0.1667, 0.8333, 0.4349], ["N", 0.0, 0.0, 0.4349], ["N", 0.1667, 0.3333, 0.4349], ["N", 0.3333, 0.6667, 0.4349], ["N", 0.3333, 0.1667, 0.4349], ["N", 0.5, 0.5, 0.4349], ["N", 0.6667, 0.8333, 0.4349], ["N", 0.5, 0.0, 0.4349], ["N", 0.6667, 0.3333, 0.4349], ["N", 0.8333, 0.6667, 0.4349], ["N", 0.8333, 0.1667, 0.4349], ["Ga", 0.0, 0.5, 0.3915], ["Ga", 0.1667, 0.8333, 0.3915], ["Ga", 0.0, 0.0, 0.3915], ["Ga", 0.1667, 0.3333, 0.3915], ["Ga", 0.3333, 0.6667, 0.3915], ["Ga", 0.3333, 0.1667, 0.3915], ["Ga", 0.5, 0.5, 0.3915], ["Ga", 0.6667, 0.8333, 0.3915], ["Ga", 0.5, 0.0, 0.3915], ["Ga", 0.6667, 0.3333, 0.3915], ["Ga", 0.8333, 0.6667, 0.3915], ["Ga", 0.8333, 0.1667, 0.3915], ["N", 0.1667, 0.6667, 0.3773], ["N", 0.3333, 1.0, 0.3773], ["N", 0.1667, 0.1667, 0.3773], ["N", 0.3333, 0.5, 0.3773], ["N", 0.5, 0.8333, 0.3773], ["N", 0.5, 0.3333, 0.3773], ["N", 0.6667, 0.6667, 0.3773], ["N", 0.8333, 1.0, 0.3773], ["N", 0.6667, 0.1667, 0.3773], ["N", 0.8333, 0.5, 0.3773], ["N", 0.0, 0.8333, 0.3773], ["N", 1.0, 0.3333, 0.3773], ["H", 0.3333, 1.0, 0.3547], ["H", 0.1667, 0.1667, 0.3547], ["H", 0.3333, 0.5, 0.3547], ["H", 0.5, 0.8333, 0.3547], ["H", 0.6667, 0.6667, 0.3547], ["H", 0.6667, 0.1667, 0.3547], ["H", 0.8333, 0.5, 0.3547], ["H", 0.0, 0.8333, 0.3547], ["H", 1.0, 0.3333, 0.3547], ["Ga", 0.0076, 0.5133, 0.996], ["Ga", 0.1719, 0.8478, 0.9998], ["Ga", 0.9986, 0.9975, 0.0024], ["Ga", 0.1685, 0.3236, 0.9981], ["Ga", 0.3287, 0.6554, 0.9985], ["Ga", 0.3381, 0.1687, 0.0085], ["Ga", 0.5009, 0.4981, 0.0033], ["Ga", 0.671, 0.8311, 0.0022], ["Ga", 0.5069, 0.997, 0.9977], ["Ga", 0.6712, 0.3252, 0.0007], ["Ga", 0.8276, 0.6573, 0.998], ["Ga", 0.8333, 0.1637, 0.9956], ["N", 0.1722, 0.6763, 0.0128], ["N", 0.3435, 0.0029, 0.0138], ["N", 0.1679, 0.1617, 0.0161], ["N", 0.3296, 0.4918, 0.0149], ["N", 0.4976, 0.8263, 0.013], ["N", 0.5061, 0.3328, 0.016], ["N", 0.6687, 0.6642, 0.0152], ["N", 0.8341, 0.0026, 0.0148], ["N", 0.6699, 0.1585, 0.0141], ["N", 0.8373, 0.4964, 0.0138], ["N", 0.9962, 0.8279, 0.0138], ["N", 0.003, 0.3361, 0.009], ["Ga", 0.1671, 0.6672, 0.0567], ["Ga", 0.3349, 0.9981, 0.0583], ["Ga", 0.1654, 0.1668, 0.0591], ["Ga", 0.3322, 0.4991, 0.0578], ["Ga", 0.4991, 0.8321, 0.0568], ["Ga", 0.5027, 0.3349, 0.0592], ["Ga", 0.6681, 0.667, 0.0581], ["Ga", 0.8329, 0.0014, 0.0577], ["Ga", 0.6674, 0.165, 0.0572], ["Ga", 0.8349, 0.5003, 0.0569], ["Ga", 0.9989, 0.8317, 0.0574], ["Ga", 0.9995, 0.3339, 0.0555], ["N", 0.0, 0.5, 0.0717], ["N", 0.1667, 0.8333, 0.0717], ["N", 0.0, 0.0, 0.0717], ["N", 0.1667, 0.3333, 0.0717], ["N", 0.3333, 0.6667, 0.0717], ["N", 0.3333, 0.1667, 0.0717], ["N", 0.5, 0.5, 0.0717], ["N", 0.6667, 0.8333, 0.0717], ["N", 0.5, 0.0, 0.0717], ["N", 0.6667, 0.3333, 0.0717], ["N", 0.8333, 0.6667, 0.0717], ["N", 0.8333, 0.1667, 0.0717], ["Ga", 0.0, 0.5, 0.1151], ["Ga", 0.1667, 0.8333, 0.1151], ["Ga", 0.0, 0.0, 0.1151], ["Ga", 0.1667, 0.3333, 0.1151], ["Ga", 0.3333, 0.6667, 0.1151], ["Ga", 0.3333, 0.1667, 0.1151], ["Ga", 0.5, 0.5, 0.1151], ["Ga", 0.6667, 0.8333, 0.1151], ["Ga", 0.5, 0.0, 0.1151], ["Ga", 0.6667, 0.3333, 0.1151], ["Ga", 0.8333, 0.6667, 0.1151], ["Ga", 0.8333, 0.1667, 0.1151], ["N", 0.1667, 0.6667, 0.1293], ["N", 0.3333, 1.0, 0.1293], ["N", 0.1667, 0.1667, 0.1293], ["N", 0.3333, 0.5, 0.1293], ["N", 0.5, 0.8333, 0.1293], ["N", 0.5, 0.3333, 0.1293], ["N", 0.6667, 0.6667, 0.1293], ["N", 0.8333, 1.0, 0.1293], ["N", 0.6667, 0.1667, 0.1293], ["N", 0.8333, 0.5, 0.1293], ["N", 0.0, 0.8333, 0.1293], ["N", 1.0, 0.3333, 0.1293], ["Ga", 0.1667, 0.6667, 0.1726], ["Ga", 0.3333, 1.0, 0.1726], ["Ga", 0.1667, 0.1667, 0.1726], ["Ga", 0.3333, 0.5, 0.1726], ["Ga", 0.5, 0.8333, 0.1726], ["Ga", 0.5, 0.3333, 0.1726], ["Ga", 0.6667, 0.6667, 0.1726], ["Ga", 0.8333, 1.0, 0.1726], ["Ga", 0.6667, 0.1667, 0.1726], ["Ga", 0.8333, 0.5, 0.1726], ["Ga", 0.0, 0.8333, 0.1726], ["Ga", 1.0, 0.3333, 0.1726], ["N", 0.0, 0.5, 0.1868], ["N", 0.1667, 0.8333, 0.1868], ["N", 0.0, 0.0, 0.1868], ["N", 0.1667, 0.3333, 0.1868], ["N", 0.3333, 0.6667, 0.1868], ["N", 0.3333, 0.1667, 0.1868], ["N", 0.5, 0.5, 0.1868], ["N", 0.6667, 0.8333, 0.1868], ["N", 0.5, 0.0, 0.1868], ["N", 0.6667, 0.3333, 0.1868], ["N", 0.8333, 0.6667, 0.1868], ["N", 0.8333, 0.1667, 0.1868], ["Ga", 0.0, 0.5, 0.2302], ["Ga", 0.1667, 0.8333, 0.2302], ["Ga", 0.0, 0.0, 0.2302], ["Ga", 0.1667, 0.3333, 0.2302], ["Ga", 0.3333, 0.6667, 0.2302], ["Ga", 0.3333, 0.1667, 0.2302], ["Ga", 0.5, 0.5, 0.2302], ["Ga", 0.6667, 0.8333, 0.2302], ["Ga", 0.5, 0.0, 0.2302], ["Ga", 0.6667, 0.3333, 0.2302], ["Ga", 0.8333, 0.6667, 0.2302], ["Ga", 0.8333, 0.1667, 0.2302], ["N", 0.1667, 0.6667, 0.2444], ["N", 0.3333, 1.0, 0.2444], ["N", 0.1667, 0.1667, 0.2444], ["N", 0.3333, 0.5, 0.2444], ["N", 0.5, 0.8333, 0.2444], ["N", 0.5, 0.3333, 0.2444], ["N", 0.6667, 0.6667, 0.2444], ["N", 0.8333, 1.0, 0.2444], ["N", 0.6667, 0.1667, 0.2444], ["N", 0.8333, 0.5, 0.2444], ["N", 0.0, 0.8333, 0.2444], ["N", 1.0, 0.3333, 0.2444], ["H", 0.3333, 1.0, 0.267], ["H", 0.1667, 0.1667, 0.267], ["H", 0.3333, 0.5, 0.267], ["H", 0.5, 0.8333, 0.267], ["H", 0.6667, 0.6667, 0.267], ["H", 0.6667, 0.1667, 0.267], ["H", 0.8333, 0.5, 0.267], ["H", 0.0, 0.8333, 0.267], ["H", 1.0, 0.3333, 0.267], ["O", 0.8112, 0.1711, 0.664], ["N", 0.2005, 0.8852, 0.773], ["O", 0.6775, 0.6794, 0.7949], ["O", 0.7113, 0.347, 0.7684], ["O", 0.6637, 0.9041, 0.9066], ["N", 0.6501, 0.3516, 0.9022], ["Hf", 0.0022, 0.864, 0.7581], ["Hf", 0.7923, 0.3945, 0.8685], ["N", 0.9755, 0.3473, 0.7266], ["Hf", 0.4797, 0.1696, 0.6856], ["O", 0.6747, 0.6689, 0.714], ["N", 0.8187, 0.6307, 0.9563], ["Hf", 0.837, 0.9815, 0.9334], ["O", 0.3242, 0.0155, 0.7131], ["N", 0.3269, 0.6193, 0.9569], ["N", 0.8459, 0.0754, 0.828], ["O", 0.435, 0.2013, 0.7653], ["Hf", 0.653, 0.4569, 0.9405], ["O", 0.4916, 0.4029, 0.803], ["Hf", 0.012, 0.6685, 0.8087], ["Sr", 0.3543, 0.7106, 0.8115], ["O", 0.3321, 0.6921, 0.7556], ["O", 0.6157, 0.8754, 0.8014], ["Hf", 0.1591, 0.0999, 0.9308], ["Sr", 0.985, 0.8336, 0.8695], ["Hf", 0.189, 0.4756, 0.7551], ["O", 0.2035, 0.2873, 0.9596], ["Sr", 0.6053, 0.8027, 0.7512], ["N", 0.4898, 0.5053, 0.663], ["N", 0.0863, 0.3459, 0.8433], ["Hf", 0.285, 0.8335, 0.7377], ["O", 0.5051, 0.4777, 0.9629], ["O", 0.3605, 0.2727, 0.9218], ["O", 0.408, 0.1207, 0.839], ["O", 0.0511, 0.592, 0.9563], ["O", 0.0571, 0.2614, 0.7764], ["O", 0.1923, 0.8223, 0.8371], ["O", 0.796, 0.9868, 0.7136], ["O", 0.8719, 0.9405, 0.7678], ["Hf", 0.9997, 0.6775, 0.687], ["Hf", 0.527, 0.7477, 0.8756], ["Hf", 0.2746, 0.2444, 0.7624], ["O", 0.6693, 0.861, 0.6633], ["O", 0.2951, 0.4674, 0.7894], ["O", 0.9886, 0.4706, 0.8897], ["Hf", 0.1615, 0.6024, 0.9191], ["O", 0.2322, 0.0363, 0.8925], ["Hf", 0.2778, 0.3735, 0.8306], ["O", 0.8251, 0.4928, 0.7102], ["N", 0.6545, 0.2968, 0.9601], ["O", 0.9953, 0.0331, 0.963], ["O", 0.1713, 0.3524, 0.6629], ["N", 0.9852, 0.8337, 0.7131], ["Hf", 0.1527, 0.9953, 0.6881], ["Hf", 0.8047, 0.888, 0.8118], ["O", 0.727, 0.7698, 0.852], ["Hf", 0.4975, 0.7958, 0.9395], ["Hf", 0.5628, 0.2667, 0.8125], ["O", 0.0188, 0.1366, 0.9079], ["Hf", 0.0126, 0.2968, 0.8858], ["N", 0.4818, 0.887, 0.8532], ["O", 0.6583, 0.3407, 0.662], ["O", 0.9519, 0.884, 0.9183], ["N", 0.293, 0.396, 0.7312], ["O", 0.4797, 0.0694, 0.9002], ["N", 0.8263, 0.6764, 0.6632], ["Hf", 0.6378, 0.0333, 0.8284], ["O", 0.5087, 0.3455, 0.7095], ["Hf", 0.6079, 0.5717, 0.8324], ["O", 0.9833, 0.5043, 0.6626], ["Hf", 0.6426, 0.0072, 0.6871], ["O", 0.7675, 0.131, 0.7648], ["N", 0.1168, 0.7511, 0.903], ["O", 0.8075, 0.1372, 0.9529], ["Sr", 0.6137, 0.5009, 0.7566], ["N", 0.1488, 0.8404, 0.6641], ["O", 0.9892, 0.993, 0.6639], ["Hf", 0.349, 0.4584, 0.9352], ["N", 0.4374, 0.5799, 0.8445], ["O", 0.5144, 0.9775, 0.9559], ["O", 0.6827, 0.8356, 0.9609], ["O", 0.6095, 0.3952, 0.8495], ["N", 0.9028, 0.6566, 0.77], ["Hf", 0.5951, 0.1401, 0.754], ["N", 0.313, 0.1775, 0.6657], ["Hf", 0.8197, 0.8357, 0.6887], ["Hf", 0.6545, 0.1693, 0.9274], ["O", 0.1176, 0.0953, 0.7383], ["O", 0.009, 0.8838, 0.8127], ["O", 0.1692, 0.9286, 0.9607], ["O", 0.509, 0.6173, 0.9116], ["O", 0.6678, 0.1944, 0.7097], ["Hf", 0.8634, 0.3422, 0.6903], ["N", 0.5019, 0.0203, 0.6625], ["O", 0.2193, 0.1727, 0.8049], ["O", 0.5253, 0.0649, 0.7952], ["O", 0.3217, 0.2951, 0.8639], ["N", 0.0392, 0.5122, 0.7884], ["Hf", 0.2341, 0.9968, 0.8119], ["O", 0.5109, 0.9444, 0.7295], ["N", 0.3636, 0.7512, 0.9029], ["O", 0.7987, 0.2168, 0.8916], ["N", 0.7474, 0.2678, 0.8295], ["Hf", 0.9296, 0.1421, 0.7437], ["Hf", 0.3242, 0.3619, 0.6863], ["Hf", 0.0146, 0.7606, 0.9396], ["O", 0.1874, 0.4323, 0.908], ["Hf", 0.432, 0.2255, 0.8842], ["O", 0.8819, 0.587, 0.8422], ["Hf", 0.9379, 0.2755, 0.8121], ["Hf", 0.3216, 0.8902, 0.8815], ["O", 0.113, 0.6621, 0.7229], ["Hf", 0.908, 0.4875, 0.7532], ["Hf", 0.652, 0.5111, 0.6843]]}, "structure_after_r2scan": {"lattice_angstrom": [[9.567, 5.524, 0.0], [-9.567, 5.524, 0.0], [0.0, 0.0, 45.129]], "sites_fractional": [["Ga", 0.9961, 0.5003, 0.6213], ["Ga", 0.166, 0.8387, 0.6231], ["Ga", 0.9982, 0.0013, 0.6221], ["Ga", 0.1626, 0.3342, 0.6233], ["Ga", 0.3312, 0.6674, 0.6145], ["Ga", 0.3289, 0.1705, 0.6235], ["Ga", 0.4973, 0.5029, 0.6228], ["Ga", 0.6643, 0.8344, 0.6219], ["Ga", 0.4956, 0.0046, 0.6226], ["Ga", 0.6635, 0.3347, 0.6207], ["Ga", 0.8329, 0.6705, 0.622], ["Ga", 0.8289, 0.1671, 0.6221], ["N", 0.1637, 0.6686, 0.6079], ["N", 0.3302, 0.0041, 0.6076], ["N", 0.1629, 0.1689, 0.608], ["N", 0.3295, 0.4998, 0.6071], ["N", 0.4983, 0.8364, 0.6078], ["N", 0.4962, 0.335, 0.6075], ["N", 0.6642, 0.6693, 0.6075], ["N", 0.8313, 0.002, 0.6081], ["N", 0.6652, 0.1687, 0.6071], ["N", 0.8314, 0.5021, 0.6072], ["N", 0.9991, 0.8361, 0.6071], ["N", 0.9968, 0.3338, 0.6083], ["Ga", 0.1645, 0.6673, 0.5637], ["Ga", 0.3328, 0.0011, 0.5647], ["Ga", 0.1665, 0.1666, 0.5648], ["Ga", 0.3331, 0.4979, 0.5637], ["Ga", 0.5019, 0.8358, 0.5637], ["Ga", 0.499, 0.3329, 0.5646], ["Ga", 0.6665, 0.6668, 0.5645], ["Ga", 0.8339, 0.0007, 0.5646], ["Ga", 0.6667, 0.1672, 0.5643], ["Ga", 0.8325, 0.5003, 0.5642], ["Ga", 0.9998, 0.8338, 0.5644], ["Ga", 0.9997, 0.3329, 0.5647], ["N", 0.0, 0.5, 0.55], ["N", 0.1667, 0.8333, 0.55], ["N", 0.0, 0.0, 0.55], ["N", 0.1667, 0.3333, 0.55], ["N", 0.3333, 0.6667, 0.55], ["N", 0.3333, 0.1667, 0.55], ["N", 0.5, 0.5, 0.55], ["N", 0.6667, 0.8333, 0.55], ["N", 0.5, 0.0, 0.55], ["N", 0.6667, 0.3333, 0.55], ["N", 0.8333, 0.6667, 0.55], ["N", 0.8333, 0.1667, 0.55], ["Ga", 0.0, 0.5, 0.5066], ["Ga", 0.1667, 0.8333, 0.5066], ["Ga", 0.0, 0.0, 0.5066], ["Ga", 0.1667, 0.3333, 0.5066], ["Ga", 0.3333, 0.6667, 0.5066], ["Ga", 0.3333, 0.1667, 0.5066], ["Ga", 0.5, 0.5, 0.5066], ["Ga", 0.6667, 0.8333, 0.5066], ["Ga", 0.5, 0.0, 0.5066], ["Ga", 0.6667, 0.3333, 0.5066], ["Ga", 0.8333, 0.6667, 0.5066], ["Ga", 0.8333, 0.1667, 0.5066], ["N", 0.1667, 0.6667, 0.4924], ["N", 0.3333, 1.0, 0.4924], ["N", 0.1667, 0.1667, 0.4924], ["N", 0.3333, 0.5, 0.4924], ["N", 0.5, 0.8333, 0.4924], ["N", 0.5, 0.3333, 0.4924], ["N", 0.6667, 0.6667, 0.4924], ["N", 0.8333, 1.0, 0.4924], ["N", 0.6667, 0.1667, 0.4924], ["N", 0.8333, 0.5, 0.4924], ["N", 0.0, 0.8333, 0.4924], ["N", 1.0, 0.3333, 0.4924], ["Ga", 0.1667, 0.6667, 0.4491], ["Ga", 0.3333, 1.0, 0.4491], ["Ga", 0.1667, 0.1667, 0.4491], ["Ga", 0.3333, 0.5, 0.4491], ["Ga", 0.5, 0.8333, 0.4491], ["Ga", 0.5, 0.3333, 0.4491], ["Ga", 0.6667, 0.6667, 0.4491], ["Ga", 0.8333, 1.0, 0.4491], ["Ga", 0.6667, 0.1667, 0.4491], ["Ga", 0.8333, 0.5, 0.4491], ["Ga", 0.0, 0.8333, 0.4491], ["Ga", 1.0, 0.3333, 0.4491], ["N", 0.0, 0.5, 0.4349], ["N", 0.1667, 0.8333, 0.4349], ["N", 0.0, 0.0, 0.4349], ["N", 0.1667, 0.3333, 0.4349], ["N", 0.3333, 0.6667, 0.4349], ["N", 0.3333, 0.1667, 0.4349], ["N", 0.5, 0.5, 0.4349], ["N", 0.6667, 0.8333, 0.4349], ["N", 0.5, 0.0, 0.4349], ["N", 0.6667, 0.3333, 0.4349], ["N", 0.8333, 0.6667, 0.4349], ["N", 0.8333, 0.1667, 0.4349], ["Ga", 0.0, 0.5, 0.3915], ["Ga", 0.1667, 0.8333, 0.3915], ["Ga", 0.0, 0.0, 0.3915], ["Ga", 0.1667, 0.3333, 0.3915], ["Ga", 0.3333, 0.6667, 0.3915], ["Ga", 0.3333, 0.1667, 0.3915], ["Ga", 0.5, 0.5, 0.3915], ["Ga", 0.6667, 0.8333, 0.3915], ["Ga", 0.5, 0.0, 0.3915], ["Ga", 0.6667, 0.3333, 0.3915], ["Ga", 0.8333, 0.6667, 0.3915], ["Ga", 0.8333, 0.1667, 0.3915], ["N", 0.1667, 0.6667, 0.3773], ["N", 0.3333, 1.0, 0.3773], ["N", 0.1667, 0.1667, 0.3773], ["N", 0.3333, 0.5, 0.3773], ["N", 0.5, 0.8333, 0.3773], ["N", 0.5, 0.3333, 0.3773], ["N", 0.6667, 0.6667, 0.3773], ["N", 0.8333, 1.0, 0.3773], ["N", 0.6667, 0.1667, 0.3773], ["N", 0.8333, 0.5, 0.3773], ["N", 0.0, 0.8333, 0.3773], ["N", 1.0, 0.3333, 0.3773], ["H", 0.3333, 1.0, 0.3547], ["H", 0.1667, 0.1667, 0.3547], ["H", 0.3333, 0.5, 0.3547], ["H", 0.5, 0.8333, 0.3547], ["H", 0.6667, 0.6667, 0.3547], ["H", 0.6667, 0.1667, 0.3547], ["H", 0.8333, 0.5, 0.3547], ["H", 0.0, 0.8333, 0.3547], ["H", 1.0, 0.3333, 0.3547], ["Ga", 0.0086, 0.5145, 0.996], ["Ga", 0.1721, 0.8468, 0.9994], ["Ga", 0.9994, 0.9978, 0.0023], ["Ga", 0.1698, 0.3242, 0.9983], ["Ga", 0.3302, 0.6562, 0.9984], ["Ga", 0.3381, 0.169, 0.0072], ["Ga", 0.5018, 0.4985, 0.0032], ["Ga", 0.6719, 0.8317, 0.0019], ["Ga", 0.5073, 0.9973, 0.9979], ["Ga", 0.6713, 0.3259, 0.0001], ["Ga", 0.8278, 0.6569, 0.9974], ["Ga", 0.8336, 0.1636, 0.9955], ["N", 0.1734, 0.6763, 0.0131], ["N", 0.3434, 0.003, 0.0139], ["N", 0.1681, 0.1616, 0.0163], ["N", 0.3308, 0.4923, 0.015], ["N", 0.4993, 0.8273, 0.0133], ["N", 0.5061, 0.3325, 0.0159], ["N", 0.6698, 0.6649, 0.0152], ["N", 0.8349, 0.0031, 0.0148], ["N", 0.6707, 0.1596, 0.0141], ["N", 0.8378, 0.4967, 0.0137], ["N", 0.9968, 0.8279, 0.0137], ["N", 0.0038, 0.3366, 0.0092], ["Ga", 0.1674, 0.6674, 0.0565], ["Ga", 0.3349, 0.9985, 0.0579], ["Ga", 0.1657, 0.1667, 0.0589], ["Ga", 0.3324, 0.4992, 0.0576], ["Ga", 0.4993, 0.8321, 0.0567], ["Ga", 0.5024, 0.3345, 0.0588], ["Ga", 0.6684, 0.6672, 0.0579], ["Ga", 0.833, 0.0015, 0.0575], ["Ga", 0.6676, 0.1652, 0.0569], ["Ga", 0.8349, 0.5002, 0.0566], ["Ga", 0.9987, 0.8314, 0.057], ["Ga", 0.9997, 0.334, 0.0552], ["N", 0.0, 0.5, 0.0717], ["N", 0.1667, 0.8333, 0.0717], ["N", 0.0, 0.0, 0.0717], ["N", 0.1667, 0.3333, 0.0717], ["N", 0.3333, 0.6667, 0.0717], ["N", 0.3333, 0.1667, 0.0717], ["N", 0.5, 0.5, 0.0717], ["N", 0.6667, 0.8333, 0.0717], ["N", 0.5, 0.0, 0.0717], ["N", 0.6667, 0.3333, 0.0717], ["N", 0.8333, 0.6667, 0.0717], ["N", 0.8333, 0.1667, 0.0717], ["Ga", 0.0, 0.5, 0.1151], ["Ga", 0.1667, 0.8333, 0.1151], ["Ga", 0.0, 0.0, 0.1151], ["Ga", 0.1667, 0.3333, 0.1151], ["Ga", 0.3333, 0.6667, 0.1151], ["Ga", 0.3333, 0.1667, 0.1151], ["Ga", 0.5, 0.5, 0.1151], ["Ga", 0.6667, 0.8333, 0.1151], ["Ga", 0.5, 0.0, 0.1151], ["Ga", 0.6667, 0.3333, 0.1151], ["Ga", 0.8333, 0.6667, 0.1151], ["Ga", 0.8333, 0.1667, 0.1151], ["N", 0.1667, 0.6667, 0.1293], ["N", 0.3333, 1.0, 0.1293], ["N", 0.1667, 0.1667, 0.1293], ["N", 0.3333, 0.5, 0.1293], ["N", 0.5, 0.8333, 0.1293], ["N", 0.5, 0.3333, 0.1293], ["N", 0.6667, 0.6667, 0.1293], ["N", 0.8333, 1.0, 0.1293], ["N", 0.6667, 0.1667, 0.1293], ["N", 0.8333, 0.5, 0.1293], ["N", 0.0, 0.8333, 0.1293], ["N", 1.0, 0.3333, 0.1293], ["Ga", 0.1667, 0.6667, 0.1726], ["Ga", 0.3333, 1.0, 0.1726], ["Ga", 0.1667, 0.1667, 0.1726], ["Ga", 0.3333, 0.5, 0.1726], ["Ga", 0.5, 0.8333, 0.1726], ["Ga", 0.5, 0.3333, 0.1726], ["Ga", 0.6667, 0.6667, 0.1726], ["Ga", 0.8333, 1.0, 0.1726], ["Ga", 0.6667, 0.1667, 0.1726], ["Ga", 0.8333, 0.5, 0.1726], ["Ga", 0.0, 0.8333, 0.1726], ["Ga", 1.0, 0.3333, 0.1726], ["N", 0.0, 0.5, 0.1868], ["N", 0.1667, 0.8333, 0.1868], ["N", 0.0, 0.0, 0.1868], ["N", 0.1667, 0.3333, 0.1868], ["N", 0.3333, 0.6667, 0.1868], ["N", 0.3333, 0.1667, 0.1868], ["N", 0.5, 0.5, 0.1868], ["N", 0.6667, 0.8333, 0.1868], ["N", 0.5, 0.0, 0.1868], ["N", 0.6667, 0.3333, 0.1868], ["N", 0.8333, 0.6667, 0.1868], ["N", 0.8333, 0.1667, 0.1868], ["Ga", 0.0, 0.5, 0.2302], ["Ga", 0.1667, 0.8333, 0.2302], ["Ga", 0.0, 0.0, 0.2302], ["Ga", 0.1667, 0.3333, 0.2302], ["Ga", 0.3333, 0.6667, 0.2302], ["Ga", 0.3333, 0.1667, 0.2302], ["Ga", 0.5, 0.5, 0.2302], ["Ga", 0.6667, 0.8333, 0.2302], ["Ga", 0.5, 0.0, 0.2302], ["Ga", 0.6667, 0.3333, 0.2302], ["Ga", 0.8333, 0.6667, 0.2302], ["Ga", 0.8333, 0.1667, 0.2302], ["N", 0.1667, 0.6667, 0.2444], ["N", 0.3333, 1.0, 0.2444], ["N", 0.1667, 0.1667, 0.2444], ["N", 0.3333, 0.5, 0.2444], ["N", 0.5, 0.8333, 0.2444], ["N", 0.5, 0.3333, 0.2444], ["N", 0.6667, 0.6667, 0.2444], ["N", 0.8333, 1.0, 0.2444], ["N", 0.6667, 0.1667, 0.2444], ["N", 0.8333, 0.5, 0.2444], ["N", 0.0, 0.8333, 0.2444], ["N", 1.0, 0.3333, 0.2444], ["H", 0.3333, 1.0, 0.267], ["H", 0.1667, 0.1667, 0.267], ["H", 0.3333, 0.5, 0.267], ["H", 0.5, 0.8333, 0.267], ["H", 0.6667, 0.6667, 0.267], ["H", 0.6667, 0.1667, 0.267], ["H", 0.8333, 0.5, 0.267], ["H", 0.0, 0.8333, 0.267], ["H", 1.0, 0.3333, 0.267], ["O", 0.8163, 0.1684, 0.664], ["N", 0.1942, 0.8654, 0.7731], ["O", 0.6767, 0.6811, 0.7932], ["O", 0.6944, 0.3339, 0.7685], ["O", 0.6655, 0.9041, 0.9068], ["N", 0.6515, 0.3509, 0.901], ["Hf", 0.0026, 0.8575, 0.7587], ["Hf", 0.7992, 0.4006, 0.8673], ["N", 0.9805, 0.3441, 0.7269], ["Hf", 0.485, 0.1685, 0.6873], ["O", 0.6826, 0.6681, 0.714], ["N", 0.8184, 0.6297, 0.9559], ["Hf", 0.839, 0.9822, 0.933], ["O", 0.3287, 0.0157, 0.7141], ["N", 0.3314, 0.6212, 0.9572], ["N", 0.8501, 0.0733, 0.8289], ["O", 0.3861, 0.1648, 0.7762], ["Hf", 0.6522, 0.4576, 0.9392], ["O", 0.4894, 0.4031, 0.8016], ["Hf", 0.0249, 0.6763, 0.8081], ["Sr", 0.3586, 0.7174, 0.8113], ["O", 0.3389, 0.6924, 0.756], ["O", 0.6204, 0.88, 0.801], ["Hf", 0.1629, 0.104, 0.931], ["Sr", 0.9962, 0.8434, 0.8681], ["Hf", 0.1885, 0.4809, 0.754], ["O", 0.21, 0.2877, 0.9606], ["Sr", 0.6067, 0.7938, 0.7514], ["N", 0.4911, 0.5034, 0.6641], ["N", 0.0853, 0.3505, 0.8447], ["Hf", 0.2865, 0.8295, 0.7381], ["O", 0.5087, 0.4805, 0.9632], ["O", 0.367, 0.2748, 0.9229], ["O", 0.4136, 0.1271, 0.84], ["O", 0.0549, 0.5971, 0.957], ["O", 0.062, 0.2578, 0.7767], ["O", 0.2038, 0.8349, 0.8362], ["O", 0.8017, 0.9855, 0.7135], ["O", 0.8718, 0.937, 0.767], ["Hf", 0.0042, 0.6718, 0.6879], ["Hf", 0.5292, 0.7481, 0.8755], ["Hf", 0.2652, 0.2595, 0.7683], ["O", 0.6741, 0.8582, 0.6632], ["O", 0.2879, 0.4557, 0.7894], ["O", 0.9881, 0.4706, 0.8917], ["Hf", 0.1631, 0.6045, 0.9192], ["O", 0.2344, 0.042, 0.8932], ["Hf", 0.2758, 0.3766, 0.8331], ["O", 0.8297, 0.4889, 0.7106], ["N", 0.6536, 0.2989, 0.9596], ["O", 0.9957, 0.0321, 0.9632], ["O", 0.1732, 0.3466, 0.6636], ["N", 0.993, 0.8342, 0.7129], ["Hf", 0.1594, 0.9907, 0.6878], ["Hf", 0.8092, 0.8895, 0.8113], ["O", 0.7308, 0.7672, 0.851], ["Hf", 0.4992, 0.7985, 0.9393], ["Hf", 0.5647, 0.269, 0.812], ["O", 0.0214, 0.14, 0.909], ["Hf", 0.0126, 0.2991, 0.8871], ["N", 0.4868, 0.8882, 0.8536], ["O", 0.6584, 0.3383, 0.6622], ["O", 0.9524, 0.885, 0.9178], ["N", 0.2954, 0.3972, 0.7319], ["O", 0.48, 0.0682, 0.9009], ["N", 0.83, 0.6721, 0.6637], ["Hf", 0.6435, 0.0348, 0.8289], ["O", 0.5129, 0.3442, 0.7109], ["Hf", 0.6069, 0.5744, 0.8307], ["O", 0.9875, 0.5017, 0.6627], ["Hf", 0.6475, 0.0033, 0.6872], ["O", 0.7846, 0.1342, 0.7666], ["N", 0.1207, 0.7541, 0.903], ["O", 0.8082, 0.1382, 0.9534], ["Sr", 0.6162, 0.5023, 0.7562], ["N", 0.1545, 0.8341, 0.6646], ["O", 0.9953, 0.9902, 0.6637], ["Hf", 0.3531, 0.4598, 0.9347], ["N", 0.4386, 0.5852, 0.8438], ["O", 0.5148, 0.9772, 0.9567], ["O", 0.6845, 0.838, 0.961], ["O", 0.6247, 0.4082, 0.8471], ["N", 0.9003, 0.6485, 0.7699], ["Hf", 0.6151, 0.1267, 0.7553], ["N", 0.3191, 0.1756, 0.6665], ["Hf", 0.8266, 0.8346, 0.6889], ["Hf", 0.6567, 0.1713, 0.9266], ["O", 0.1181, 0.0989, 0.7411], ["O", 0.011, 0.8814, 0.81], ["O", 0.1699, 0.9281, 0.9609], ["O", 0.5119, 0.6168, 0.9118], ["O", 0.6745, 0.1907, 0.7102], ["Hf", 0.8698, 0.3384, 0.6909], ["N", 0.5049, 0.018, 0.6635], ["O", 0.207, 0.1744, 0.811], ["O", 0.5293, 0.0637, 0.7955], ["O", 0.3352, 0.3125, 0.8664], ["N", 0.0406, 0.5089, 0.7878], ["Hf", 0.2521, 0.0148, 0.8088], ["O", 0.52, 0.9409, 0.7296], ["N", 0.3658, 0.7511, 0.9024], ["O", 0.8, 0.2161, 0.8919], ["N", 0.753, 0.269, 0.8293], ["Hf", 0.9459, 0.1365, 0.743], ["Hf", 0.3258, 0.3588, 0.6877], ["Hf", 0.0149, 0.7631, 0.9389], ["O", 0.1877, 0.4322, 0.9094], ["Hf", 0.434, 0.226, 0.8845], ["O", 0.9035, 0.5945, 0.843], ["Hf", 0.942, 0.2732, 0.8125], ["Hf", 0.3255, 0.8917, 0.8808], ["O", 0.1192, 0.6556, 0.723], ["Hf", 0.8999, 0.4767, 0.7547], ["Hf", 0.6554, 0.5088, 0.6848]]}, "definitions": "The barrier for holes is the channel's valence edge less the insulator's, and that for electrons is the insulator's conduction edge less the channel's. By our own rule, the glass's valence edge passes over one filled level for every 20 anions, which in oxides usually puts it 0.2 to 0.7 eV under the highest, and with nitrogen can put it further. Its conduction edge passes over up to as many empty levels that are spread over fewer than ten atoms.", "run_times": ["r²SCAN and HSE06 on the channel's crystal (4 atoms): 11 s on 16 vCPUs (Intel Xeon).", "melt, quench and vibrations of the glass with PET-MAD, 6 runs (106 atoms): 1,792 to 1,857 s each on 4 vCPUs (AMD EPYC).", "r²SCAN relaxation of the glass in the DFT code, 6 runs (106 atoms): 290 to 1,511 s each on 16 vCPUs (AMD EPYC, Intel Xeon).", "levels of the glass in the DFT code, once with HSE06 and twice with dielectric-dependent PBE0, 6 runs (106 atoms): 630 to 1,438 s each on 16 vCPUs (AMD EPYC, Intel Xeon).", "melt and quench of the insulator on the channel with PET-MAD, 10 runs (282 atoms): 533 to 1,415 s each on 16 vCPUs (AMD EPYC, Intel Xeon).", "r²SCAN relaxation of the stack in the DFT code, 10 runs (372 atoms): 473 to 974 s each on 16 vCPUs (AMD EPYC, Intel Xeon)."]}